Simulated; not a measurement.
{"formula": "LiTlHg2I6", "space_group": "R-3", "property": "electric field gradients and quadrupole couplings", "method": {"name": "r²SCAN+rVV10", "program": "dft", "known_error": "These runs use's own PAW data, which differ from the ground state's."}, "notes": ["The gradients are for atoms at rest. Vzz is the tensor's principal value of largest size. A coupling is the size of eQVzz/h, for the isotope's tabulated quadrupole moment Q (Stone, IAEA, INDC(NDS)-0833, 2021).", "Spin–orbit coupling is left out, which can move the gradients at and beside Tl, Hg and I. In our tests it moved some heavy elements' by next to nothing, and Bi's in Bi₂Se₃ by over half.", "We haven't compared a gradient at Tl and Hg with measurement, so the known error doesn't cover it.", "The remaining notes are on the crystal's structure and ground state.", "Without spin–orbit coupling, the gap in r²SCAN+rVV10 of a halide of Tl or Pb is typically about 10% too narrow."], "values": {"sites": {"Li": {"Vzz_1e21_V_per_m2": 0.0}, "Tl": {"Vzz_1e21_V_per_m2": 0.34, "asymmetry": 0.0}, "Hg": {"Vzz_1e21_V_per_m2": 51.6, "asymmetry": 0.0, "Vzz_axis": "along c", "isotope": "201Hg", "quadrupole_coupling_size_MHz": 483, "highest_NQR_line_MHz": 242}, "I": {"Vzz_1e21_V_per_m2": 54.0, "asymmetry": 0.35, "isotope": "127I", "quadrupole_coupling_size_MHz": 898, "highest_NQR_line_MHz": 263}}}, "structure": {"cell": {"a": 7.911, "c": 21.952}, "sites": [["Li", "3a", 0, 0, 0], ["Tl", "3b", 0, 0, 0.5], ["Hg", "6c", 0, 0, 0.2571], ["I", "18f", 0.0073, 0.3044, 0.9208]], "relaxed_in": "r²SCAN+rVV10", "starting_structure": "a calculated one from the Alexandria database"}, "ground_state": {"method": "r²SCAN+rVV10", "program": "dft", "energy_above_hull_meV_per_atom": 52, "magnetic_order": "none"}, "notes_on_the_results": {"notes": ["At Li, Vzz is under 0.005 in size, and is counted as zero."]}, "run_times": {"this_property": ["r²SCAN+rVV10 single point with electric field gradients (10 atoms, 100 k-points): 35 s on 4 vCPUs (Intel Xeon)."]}}